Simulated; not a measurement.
{"material": "amorphous SiO₂/largely crystalline HfO₂ with an oxide layer of 75% Na and 25% Mo", "family": "dipole layers between amorphous silica and largely crystalline hafnia", "design": {"dopant": "Na", "codopant": "Mo", "share": 25}, "added_cations_1e14_per_cm2": {"Mo": 1.81, "Na": 5.44}, "method": "Learned potentials made this structure. NEP89 quenched the two films, and PET-MAD relaxed them, and then, with every mass set to 25 u, melted the middle of the stack at 5000 K, held it at 3200 K for 4.5 ps, cooled it to 1400 K in 9 ps and then to 100 K, and relaxed it. r²SCAN at 500 eV (PAW, Γ point, dipole correction) then relaxed it for up to 12 steps, towards 0.12 eV/Å. Atoms tagged 0 stayed where the potentials put them, and those tagged 2 moved as one body. The undoped stacks' and crystalline oxides' values were calculated beforehand in the DFT code, with the same PAW files. A threshold shift is the vacuum step of a blank, which is the same stack with a layer of HfO₂, less this stack's.", "check_against_measurements": "This method missed its check: for six elements, differences between mean shifts were 0.32 V off, where 0.25 was allowed and predicting no change gives 0.44. That supports a large change's direction, and not its size. The other quantities are unchecked. No measured shift was compared for Mo. No measured shift was compared for Na.", "limits": "There is no silicon channel, gate metal or fixed charge, and the layer was put at the interface by hand. The potentials have no explicit long-range electrostatics. PET-MAD's energies favour large dipoles more than r²SCAN's do, so it probably exaggerates differences between layers. The slab's free faces can set its gap. The melt's height is fixed by an assumed volume for each oxide, which the added thickness mostly repeats.", "note": "This is one small glass. Its step scatters from glass to glass by 0.6 to 1.2 V, depending on the layer, so only the mean of many is a prediction. A state's shares are as the DFT code divides it among the atoms, and another division would give other shares.", "zero_of_the_shifts": "The blank only adds HfO₂ to HfO₂, which should shift nothing, yet its vacuum step lies 0.26 ± 0.05 V from that of the stack with no layer, for an unknown cause. So the zero of these shifts is unsure by about that much, and those from the blank were mostly more negative than the measured ones.", "threshold_shift_of_all_cells_V": {"mean": -1.388, "standard_error": 0.07, "cells": 127, "mean_from_the_stack_with_no_layer": -1.122}, "r2SCAN": {"vacuum_step_hafnia_less_silica_eV": -0.17, "slab_gap_eV": 3.234, "highest_filled_state_shares": {"O": 0.95, "Si": 0.0, "Hf": 0.04, "Na": 0.0, "Mo": 0.0}, "lowest_empty_state_shares": {"O": 0.41, "Si": 0.0, "Hf": 0.03, "Na": 0.01, "Mo": 0.55}, "threshold_shift_V": -0.714, "largest_force_left_eV_per_angstrom": 0.786, "dopants": {"Mo": {"effective_coordination_number": 3.94, "oxygen_bond_angstrom": 1.775, "share_of_its_oxygens_on_Si": 0.0, "share_of_its_oxygens_on_Hf": 0.5}, "Na": {"effective_coordination_number": 4.01, "oxygen_bond_angstrom": 2.429, "share_of_its_oxygens_on_Si": 0.38, "share_of_its_oxygens_on_Hf": 0.52}}, "Si_O_Si_bridges": 47, "oxygens_on_one_Si": 3, "O_O_bonds": 0}, "structure_from_the_learned_potentials": {"cell_angstrom": [10.5, 10.5, 29.0], "elements": "O Si O O O O Si O O O Si O O Si O O Si Si Si O O Si O O O Si Si O Si O O O Si O O Si Si O O Si O Si O Si O O O O Si Si O O Si O O Si O O Si O O O O O O O Si O O O Si O O O Hf O O O O O Hf O O Hf O O Hf O O O Hf O O O Hf O O O Hf O Hf O O O O O O O O O O O Hf O O Hf Hf Hf O O Hf O O Hf Hf Hf Hf Hf Hf Hf O O O Hf Hf Hf O O O O O O Hf O Na Na O O Na O Mo O O O Na Mo Na O O O Na", "tags": "01001000101100110111010010110011010010011000100000010010000101110110111111221222111211221221211221211122211212222211212222212122211111112111121211111111111111111", "positions_angstrom": [[7.891, 5.193, 6.463], [9.301, 1.77, 10.819], [6.822, 0.282, 8.193], [1.609, 0.13, 8.144], [2.01, 1.584, 10.367], [0.536, 1.276, 6.022], [8.693, 3.921, 7.128], [8.406, 7.182, 8.165], [3.437, 9.078, 12.012], [0.491, 7.145, 8.057], [8.898, 4.652, 10.244], [7.878, 1.761, 9.967], [2.058, 3.404, 5.514], [9.74, 7.282, 9.103], [9.805, 6.066, 10.224], [7.104, 8.953, 10.073], [4.563, 2.6, 8.402], [2.395, 7.982, 11.454], [3.436, 5.16, 11.555], [7.423, 4.988, 10.83], [5.439, 8.671, 7.897], [10.04, 9.3, 11.306], [3.94, 5.146, 5.375], [1.858, 6.798, 5.784], [2.528, 7.765, 9.855], [4.308, 0.776, 6.073], [6.541, 5.605, 12.06], [0.872, 8.48, 11.874], [6.03, 9.64, 9.047], [7.02, 7.79, 5.99], [6.006, 9.706, 12.307], [4.037, 1.14, 12.05], [7.302, 1.797, 8.459], [9.876, 8.714, 9.8], [4.41, 7.724, 5.629], [0.564, 7.515, 6.461], [7.12, 8.67, 11.669], [9.622, 7.086, 5.833], [4.414, 2.258, 5.325], [3.254, 2.252, 11.143], [10.214, 0.381, 11.393], [1.221, 1.483, 8.946], [6.127, 2.892, 8.5], [3.434, 6.524, 6.111], [4.959, 5.182, 12.13], [3.928, 3.719, 7.448], [5.436, 10.142, 5.716], [4.317, 1.161, 7.665], [8.194, 6.815, 6.584], [3.628, 3.622, 5.859], [8.135, 2.38, 7.175], [2.602, 6.471, 12.164], [0.884, 2.815, 6.443], [3.536, 6.479, 7.721], [10.182, 1.629, 9.329], [1.424, 10.497, 6.522], [8.848, 4.271, 8.688], [2.868, 0.084, 5.785], [5.616, 8.594, 6.28], [9.684, 3.478, 11.013], [0.703, 9.109, 6.203], [6.811, 7.18, 12.242], [2.916, 3.639, 11.965], [4.849, 10.236, 10.003], [10.112, 3.799, 6.354], [4.172, 2.728, 9.93], [3.772, 6.76, 9.321], [1.507, 2.741, 7.959], [3.217, 5.284, 9.953], [8.691, 8.868, 12.139], [4.59, 10.146, 11.607], [5.1, 7.093, 10.047], [3.082, 8.614, 19.35], [6.612, 0.863, 20.063], [10.078, 0.657, 22.146], [8.331, 10.041, 21.859], [1.64, 3.578, 18.309], [6.579, 9.719, 23.671], [8.329, 7.317, 21.667], [8.326, 2.068, 21.66], [3.056, 5.022, 18.039], [7.092, 4.801, 13.387], [8.56, 2.756, 15.069], [4.828, 8.572, 23.248], [10.058, 3.279, 19.741], [5.5, 1.585, 17.56], [1.327, 8.573, 23.252], [1.327, 4.795, 21.862], [8.344, 1.068, 17.774], [4.827, 10.042, 21.856], [8.327, 3.318, 23.246], [8.254, 3.554, 17.949], [8.328, 4.792, 21.859], [0.813, 8.594, 17.614], [8.455, 7.432, 19.516], [3.079, 2.026, 23.615], [3.082, 7.277, 23.624], [9.909, 0.781, 19.992], [6.578, 5.906, 22.15], [3.127, 1.261, 19.917], [1.232, 1.922, 19.415], [6.541, 6.475, 19.933], [4.825, 4.794, 21.86], [6.574, 7.278, 23.619], [6.577, 2.026, 23.613], [8.074, 8.848, 18.289], [10.389, 4.543, 16.339], [4.824, 7.319, 21.664], [1.298, 6.116, 18.107], [4.825, 2.068, 21.659], [10.074, 2.025, 23.618], [1.327, 10.043, 21.859], [3.077, 0.657, 22.144], [1.324, 7.321, 21.669], [1.462, 2.302, 15.186], [7.419, 2.783, 13.55], [8.329, 8.571, 23.25], [6.52, 4.864, 18.408], [3.076, 9.719, 23.672], [1.324, 2.07, 21.662], [4.826, 3.318, 23.245], [10.079, 9.718, 23.675], [10.075, 7.276, 23.628], [1.322, 7.607, 19.482], [10.077, 5.908, 22.153], [9.73, 10.099, 18.223], [1.326, 3.321, 23.248], [6.579, 0.655, 22.144], [3.076, 5.909, 22.152], [8.276, 2.165, 19.543], [4.78, 6.312, 17.922], [10.116, 6.106, 20.012], [10.019, 10.049, 15.765], [7.101, 2.306, 16.561], [10.127, 4.752, 18.42], [5.007, 2.005, 19.469], [6.577, 4.467, 23.673], [10.143, 8.671, 19.772], [0.911, 4.593, 13.773], [0.903, 0.761, 17.925], [6.631, 3.434, 19.824], [10.077, 4.466, 23.675], [4.573, 7.397, 19.578], [3.076, 4.467, 23.675], [10.135, 1.193, 14.144], [4.922, 4.556, 14.817], [6.326, 4.225, 16.52], [2.904, 4.702, 15.96], [8.301, 5.212, 15.677], [0.722, 7.579, 14.876], [1.292, 4.014, 15.342], [3.108, 6.083, 19.989], [6.053, 2.038, 14.73], [8.38, 5.988, 18.077], [1.388, 4.963, 8.734], [0.96, 9.005, 15.844], [0.252, 6.53, 12.969], [4.464, 3.846, 18.746], [8.515, 1.738, 12.34], [2.428, 9.805, 15.37], [3.903, 1.011, 15.891]]}, "structure_after_r2SCAN": {"cell_angstrom": [10.5, 10.5, 29.0], "elements": "O Si O O O O Si O O O Si O O Si O O Si Si Si O O Si O O O Si Si O Si O O O Si O O Si Si O O Si O Si O Si O O O O Si Si O O Si O O Si O O Si O O O O O O O Si O O O Si O O O Hf O O O O O Hf O O Hf O O Hf O O O Hf O O O Hf O O O Hf O Hf O O O O O O O O O O O Hf O O Hf Hf Hf O O Hf O O Hf Hf Hf Hf Hf Hf Hf O O O Hf Hf Hf O O O O O O Hf O Na Na O O Na O Mo O O O Na Mo Na O O O Na", "tags": "01001000101100110111010010110011010010011000100000010010000101110110111111221222111211221221211221211122211212222211212222212122211111112111121211111111111111111", "positions_angstrom": [[7.891, 5.193, 6.463], [9.295, 1.774, 10.824], [6.822, 0.282, 8.193], [1.609, 0.13, 8.144], [2.004, 1.609, 10.365], [0.536, 1.276, 6.022], [8.693, 3.921, 7.128], [8.406, 7.182, 8.165], [3.435, 9.056, 12.008], [0.491, 7.145, 8.057], [8.859, 4.666, 10.235], [7.874, 1.761, 9.966], [2.058, 3.404, 5.514], [9.74, 7.282, 9.103], [9.794, 6.068, 10.223], [7.102, 8.959, 10.066], [4.563, 2.6, 8.402], [2.385, 7.952, 11.475], [3.45, 5.151, 11.563], [7.373, 5.034, 10.739], [5.439, 8.671, 7.897], [10.045, 9.302, 11.303], [3.94, 5.146, 5.375], [1.858, 6.798, 5.784], [2.519, 7.735, 9.875], [4.308, 0.776, 6.073], [6.538, 5.641, 12.011], [0.85, 8.435, 11.87], [6.03, 9.64, 9.047], [7.02, 7.79, 5.99], [6.004, 9.733, 12.3], [4.012, 1.122, 12.039], [7.302, 1.797, 8.459], [9.867, 8.713, 9.797], [4.41, 7.724, 5.629], [0.564, 7.515, 6.461], [7.118, 8.702, 11.666], [9.622, 7.086, 5.833], [4.414, 2.258, 5.325], [3.254, 2.251, 11.148], [10.216, 0.376, 11.348], [1.221, 1.483, 8.946], [6.127, 2.892, 8.5], [3.434, 6.524, 6.111], [4.979, 5.142, 12.129], [3.928, 3.719, 7.448], [5.436, 10.142, 5.716], [4.317, 1.161, 7.665], [8.194, 6.815, 6.584], [3.628, 3.622, 5.859], [8.135, 2.38, 7.175], [2.622, 6.454, 12.186], [0.884, 2.815, 6.443], [3.536, 6.479, 7.721], [10.187, 1.67, 9.327], [1.424, 10.497, 6.522], [8.848, 4.271, 8.688], [2.868, 0.084, 5.785], [5.616, 8.594, 6.28], [9.649, 3.505, 11.014], [0.703, 9.109, 6.203], [6.773, 7.218, 12.2], [2.925, 3.632, 11.987], [4.837, 10.215, 9.999], [10.112, 3.799, 6.354], [4.175, 2.723, 9.932], [3.747, 6.722, 9.325], [1.507, 2.741, 7.959], [3.176, 5.254, 9.965], [8.69, 8.875, 12.133], [4.575, 10.139, 11.606], [5.082, 7.02, 10.047], [2.684, 8.834, 19.128], [6.253, 1.146, 19.973], [9.71, 0.913, 22.048], [7.963, 10.297, 21.761], [1.345, 3.753, 18.202], [6.211, 9.975, 23.573], [7.961, 7.574, 21.569], [7.958, 2.324, 21.562], [2.703, 5.264, 17.934], [7.24, 4.908, 13.292], [8.458, 2.786, 15.113], [4.46, 8.828, 23.15], [9.728, 3.526, 19.637], [5.128, 1.847, 17.461], [0.959, 8.829, 23.154], [0.959, 5.051, 21.764], [7.967, 1.33, 17.744], [4.459, 10.298, 21.759], [7.959, 3.575, 23.148], [7.913, 3.819, 17.871], [7.96, 5.049, 21.762], [0.278, 8.705, 17.4], [8.076, 7.652, 19.438], [2.711, 2.282, 23.517], [2.714, 7.534, 23.526], [9.537, 1.038, 19.91], [6.21, 6.162, 22.053], [2.766, 1.5, 19.782], [0.86, 2.148, 19.332], [6.168, 6.7, 19.831], [4.458, 5.05, 21.762], [6.206, 7.534, 23.521], [6.209, 2.283, 23.516], [7.627, 9.12, 18.316], [10.075, 4.69, 16.256], [4.456, 7.575, 21.566], [0.933, 6.319, 18.006], [4.458, 2.324, 21.562], [9.706, 2.281, 23.52], [0.959, 10.299, 21.761], [2.709, 0.913, 22.047], [0.956, 7.577, 21.571], [1.274, 2.406, 15.301], [7.474, 2.897, 13.516], [7.961, 8.827, 23.152], [6.149, 5.113, 18.266], [2.708, 9.975, 23.574], [0.956, 2.326, 21.564], [4.458, 3.575, 23.148], [9.711, 9.974, 23.577], [9.707, 7.532, 23.53], [0.941, 7.819, 19.366], [9.709, 6.165, 22.056], [9.287, 10.335, 18.173], [0.958, 3.577, 23.15], [6.212, 0.912, 22.046], [2.708, 6.165, 22.054], [7.909, 2.448, 19.47], [4.421, 6.567, 17.818], [9.749, 6.342, 19.908], [9.092, 10.118, 15.856], [6.78, 2.525, 16.455], [9.736, 4.984, 18.303], [4.66, 2.275, 19.358], [6.209, 4.723, 23.575], [9.789, 8.908, 19.673], [0.633, 4.595, 13.684], [0.546, 0.916, 17.849], [6.27, 3.712, 19.718], [9.709, 4.722, 23.578], [4.202, 7.649, 19.466], [2.708, 4.723, 23.577], [10.073, 1.167, 14.337], [4.524, 4.182, 14.718], [6.022, 4.442, 16.383], [2.541, 4.956, 15.87], [8.036, 5.666, 15.482], [-0.794, 7.385, 14.862], [0.987, 4.123, 15.301], [2.738, 6.337, 19.888], [5.961, 2.273, 14.542], [8.026, 6.261, 17.953], [1.236, 4.819, 8.971], [-0.166, 8.844, 15.651], [-0.174, 6.507, 12.844], [4.129, 4.114, 18.624], [8.534, 1.739, 12.347], [1.104, 9.601, 14.71], [2.555, 0.659, 16.607]]}, "run_times": ["melt and quench of 2 cells with the learned potential PET-MAD, 64 runs (161 atoms): 1,928 to 7,036 s each on 4 vCPUs (AMD EPYC, Intel Xeon).", "r²SCAN relaxation, 127 runs (161 atoms): 103 to 718 s each on 16 vCPUs (AMD EPYC, Intel Xeon).", "HSE06 single point, 4 runs (161 atoms): 745 to 790 s each on 16 vCPUs (AMD EPYC, Intel Xeon)."]}